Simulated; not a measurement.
{"fragment": "Al(N(CH3)2)2", "formula": "AlC4H12N2", "face": "θ-CuAl₂(101)", "about": "Part of a network of reactions for the thermal atomic layer deposition of CuAl2 on itself. The slab was cut from the crystal at rev-vdW-DF2's lattice (a = 6.044, c = 4.870 Å), and is 6.3 Å thick, with its lowest 42% of atoms held and Al and Cu outermost. In rev-vdW-DF2 its surface energy is 20% above that of the lowest face that was tried, (001), at chemical potentials midway between those of the film's equilibria with its two neighbouring solids. In rev-vdW-DF2's tests of this slab with Cl, CO and an adatom, a finer k-mesh than the energies' moved an energy of adsorption by up to 0.03 eV (2.5%), a wider cell (where the site was the same) by 0.01 eV (1.1%), and more held layers by 0.11 eV (10.4%), where the percentages are of those energies' mean size. By rev-vdW-DF2's static energies this ending would take up more Al even at the film's Al-poor limit, so a lone fragment here binds to a face that would probably be partly covered. The film is taken to be this form of the crystal, though it may grow in another, or be amorphous.", "method": "Plane-wave PAW DFT. rev-vdW-DF2 made the structures and vibrations, from starts that learned potentials proposed, and r²SCAN+rVV10, optB88-vdW and RPBE are single points on those structures. optB88-vdW is close kin to rev-vdW-DF2, so their agreement shows little, and RPBE has no dispersion, so it binds large fragments too weakly. A star marks what is adsorbed. Each fragment is alone in its cell on a clean face, where a film that grows is crowded and rough. Energies are electronic, with no zero-point energy unless they say so. The slab is Al48Cu24, with its lowest 30 atoms held, in a cell of 1.41 nm² by 25 Å, with a dipole correction. Its k-mesh is 2×2 shifted for structures and 3×3 shifted for energies, which are extrapolated from a Gaussian smearing of 0.2 eV. Each energy had a search for lower electronic states. rev-vdW-DF2's also tested for a magnet, and the other methods have spin only where it found one. Free molecules and solids were relaxed in rev-vdW-DF2 too, in cells and meshes of their own, and each method has one cutoff for them and the slab. Atoms count as bonded within 1.22 times the sum of their covalent radii plus 0.1 Å, and hollows of different stacking aren't told apart. Wavenumbers are with the slab held still, so by the reduced mass the stretch of a bond to one of its atoms is too low, by up to about half where that atom is much the lighter.", "search": "The learned potential PET-MAD relaxed 112 starts, which were made by docking it at random sites. It then tried 96 changes to the lowest. Another learned potential relaxed 144 more starts. DFT relaxed 4 of the proposed structures.", "known_errors": ["Against 9 binding energies of H, O and small molecules on Ru, Rh and Ir, derived from measurements, the mean absolute error was 0.33 eV (29% of the mean size) in rev-vdW-DF2, 0.49 (43%) in r²SCAN+rVV10, 0.33 (29%) in optB88-vdW and 0.29 (25%) in RPBE. In rev-vdW-DF2, all of them were too strong. RPBE's error is mostly that of NH₃ and two alkanes, which it binds too weakly or not at all. In rev-vdW-DF2, 7 differences between them of over 0.2 eV (0.61 on average) were 25% off, and 100% had the right sign. So rev-vdW-DF2 missed our pass mark (0.2 eV and 25%, with differences under 50% off and 85% right in sign). Trends between faces are barely tested. No measured case had a halogen, a precursor or a large ligand, or was on Mo or a compound.", "In all 26 whole reactions that were checked against tabulated enthalpies (of metal halides, carbonyls and RuO₄), all four methods put the way from the gaseous precursor to the film too far uphill, by a mean 1.6 to 1.9 eV a molecule (47% to 57% of the mean size). Their spread doesn't show this error, and how it's shared among the steps is unknown.", "A random 75 early fragments were searched again, about three times as hard and from another seed. In rev-vdW-DF2 that found a state over 0.1 eV lower (3% of a mean formation energy) in 6 of them, by at most 0.8 eV. The larger ones among them had had about 50 to 65 starts on PET-MAD, where later ones have 112."], "formation_energy_eV": {"reaction": "Al(solid) + 4 CH4(g) + 2 NH3(g) → Al(N(CH3)2)2* + 5 H2(g)", "rev-vdW-DF2": 1.73, "r²SCAN+rVV10": 2.0, "optB88-vdW": 1.53, "RPBE": 3.92, "range": "2.39 eV, 104% of their mean size (0.47 eV without RPBE)", "signs": "agree"}, "in_rev-vdW-DF2": {"bonded": "Al to 4 Al and 1 Cu; N to 1 Al (×2)", "bonds_to_the_slab_Å": {"Al1–Cu(s)": [2.45], "Al1–Al(s)": [2.74, 2.77, 2.81, 3.01], "N6–Al(s)": [2.05], "N15–Al(s)": [2.09]}, "own_bonds_Å": {"Al1–N6": 2.0, "C2–N6": 1.49, "N6–C7": 1.48, "Al1–N15": 1.95, "C11–N15": 1.49, "N15–C16": 1.49}, "bader_charge_e": -0.3, "bader_charges_e": {"Al1": 1.51, "C2": 0.28, "N6": -1.5, "C7": 0.28, "C11": 0.28, "N15": -1.51, "C16": 0.28}, "work_function_eV": {"clean": 4.6, "with_it": 3.58}, "d_band_centre_of_the_bonded_atoms_when_clean_eV": -3.3, "largest_move_of_a_slab_atom_Å": 0.73, "poses_and_their_eV_above_it_on_the_structures_mesh": [["Al to 4 Al and 1 Cu; N to 1 Al (×2)", 0.0], ["Al to 2 Al and 1 Cu; N to 1 Al", 0.06], ["Al to 1 Al and 1 Cu; N to 1 Al", 0.15], ["Al to 2 Al and 1 Cu; N to 1 Al", 0.22]], "structure_Å": "Al1 0.00 0.00 0.82; C2 1.97 1.23 2.62; H3 2.66 0.62 2.03; H4 1.70 0.67 3.53; H5 2.48 2.16 2.92; N6 0.76 1.55 1.82; C7 -0.15 2.36 2.67; H8 -0.40 1.82 3.60; H9 0.33 3.31 2.95; H10 -1.08 2.60 2.13; C11 -2.13 -0.58 2.70; H12 -2.67 0.21 2.17; H13 -2.87 -1.32 3.06; H14 -1.61 -0.16 3.57; N15 -1.15 -1.24 1.78; C16 -0.42 -2.27 2.56; H17 0.31 -2.79 1.93; H18 0.11 -1.81 3.42; H19 -1.12 -3.03 2.95; Al(s) 0.05 -0.19 -1.92; Al(s) -1.93 1.33 -0.72; Cu(s) 2.09 -0.40 -0.38; Al(s) 1.12 2.40 -0.01; Al(s) -2.16 -1.97 0.11"}, "run_times": ["a search for a fragment's poses with the learned potential PET-MAD (91 atoms): 1,201 s on 16 vCPUs (Intel Xeon).", "relaxations with a learned potential, and not DFT (91 atoms): 19 s on one shared H100.", "rev-vdW-DF2 relaxation of a slab, 5 runs (72 to 91 atoms): 53 to 239 s each on 16 vCPUs (AMD EPYC, Intel Xeon).", "rev-vdW-DF2 single point on a slab, with a search for lower electronic states, 4 runs (72 to 91 atoms): 18 to 652 s each on 16 vCPUs (AMD EPYC, Intel Xeon).", "r²SCAN+rVV10 single point on a slab, with a search for lower electronic states, 2 runs (72 to 91 atoms): 275 to 322 s each on 16 vCPUs (Intel Xeon).", "optB88-vdW single point on a slab, with a search for lower electronic states, 2 runs (72 to 91 atoms): 32 to 51 s each on 16 vCPUs (AMD EPYC, Intel Xeon).", "RPBE single point on a slab, with a search for lower electronic states, 2 runs (72 to 91 atoms): 27 to 39 s each on 16 vCPUs (AMD EPYC).", "rev-vdW-DF2 force constants of an adsorbate by finite differences in the DFT code, 4 runs (91 atoms): 427 to 891 s each on 16 vCPUs (AMD EPYC, Intel Xeon)."]}